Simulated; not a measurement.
{"formula": "Dy5Ga3", "space_group": "I4/mcm", "property": "magnetic moments under pressure", "method": {"name": "r²SCAN, from cells of slightly less and more volume with the shape and atoms relaxed, at 0 K", "program": "our DFT code", "known_error": "In our tests of r²SCAN on three strongly magnetic metals, the net moment's fall with pressure was within 12% of the measured one in two of them, but three times too small in YFe₂, and in 29 crystals whose d ln m/d ln V was 1 or more, another meta-GGA found no magnetic order in half, and typically differed by a factor of two in the rest; none of those tests used our PAW files with 4f in the core."}, "notes": ["The remaining notes are on the crystal's structure and ground state.", "Dy is calculated as trivalent, with its 4f electrons held in the core, so their moment and levels are left out. Its PAW file is pslibrary's, regenerated with an added f projector that was set by agreement with VASP."], "caution": "Some of these results are doubtful; see the notes after them.", "structure": {"cell": {"a": 7.601, "c": 14.075}, "sites": [["Dy", "4c", 0, 0, 0], ["Dy", "16l", 0.1705, 0.6705, 0.1472], ["Ga", "4a", 0, 0, 0.25], ["Ga", "8h", 0.3789, 0.8789, 0]], "relaxed_in": "r²SCAN", "starting_structure": "a measured one from the Crystallography Open Database"}, "values": {"log_moment_slope_with_log_volume": null, "hydrostatic_bulk_modulus_GPa": 61.3}, "ground_state": {"method": "r²SCAN", "program": "our DFT code", "energy_above_hull_meV_per_atom": 15, "magnetic_order_without_4f_moments": "ferromagnetic", "kind_of_order_is_decided_in_this_method": false}, "notes_on_the_results": {"notes": ["Those differ slightly, which adds to the error of any difference between the runs, and can by itself fail a check.", "With 2% less and more volume (steps of 0.02 in ln V), and the shape and atoms relaxed, in the same magnetic order, the pressure changes by +1.26 and −1.19 GPa, which is a bulk modulus of 61.3 GPa. Each 1% of volume changes a by 0.26% and c by 0.48%.", "The remaining notes are on the crystal's structure and ground state.", "The magnetic order is undecided, since a rougher run with opposed spins, which are slight within the atomic spheres, ended near or below parallel spins and wasn't followed up. DFT often gives a metal weak moments, outside its 4f shells, that the real one lacks, so this one's may not be real. In the real crystal, ordered 4f spins can induce such weak moments, and set their order.", "Its lanthanide's own metal may have a lower magnetic order or stacking than we have counted, which could raise the energy above the hull slightly."]}, "run_times": {"this_property": ["Our DFT code, r²SCAN relaxation in a fixed cell (16 atoms, 245 k-points, spin-polarised, 3 steps): 2.8 min on 16 vCPUs (AMD EPYC).", "Our DFT code, r²SCAN relaxation in a fixed cell, 7 runs (16 atoms, 245 k-points, spin-polarised): from 73 s (1 step) to 2.6 min (3 steps) on 16 vCPUs (AMD EPYC), summing to 13 min.", "Together these used 4.2 vCPU-hours."]}}